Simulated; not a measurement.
{"formula": "AuIrTe4", "space_group": "P2/m", "property": "Bader charges", "method": {"name": "r²SCAN+rVV10, with Bader's analysis of the density", "program": "our DFT code", "known_error": "In our tests on over 100 crystals, our DFT code's and VASP's mean charges of an element differed by 0.01 e in the median, and by about 0.3 e at most, in perchlorates, where our DFT code's match a calculation with all the electrons."}, "notes": ["A Bader charge is not an oxidation state: in a salt it's usually smaller, and in an alloy it also counts how the atoms share the space.", "Our own script averages the atoms' charges, and gives any maximum of the density on a bond between two like atoms of a non-metal or metalloid to those atoms.", "Electrons between the atoms, as in an electride, count as an atom's unless the density has a maximum there.", "The values leave out spin–orbit coupling."], "values": {"mean_charges_e": {"Au": -0.28, "Ir": -0.36, "Te": 0.16}, "mean_basin_volumes_Å3": {"Au": 24.0, "Ir": 20.4, "Te": 28.7}}, "structure": {"cell": {"a": 5.297, "b": 4.031, "c": 7.455, "beta": 90.96}, "sites": [["Au", "1a", 0, 0, 0], ["Ir", "1f", 0, 0.5, 0.5], ["Te", "2m", 0.2834, 0, 0.3812], ["Te", "2n", 0.2254, 0.5, 0.821]], "relaxed_in": "r²SCAN+rVV10", "starting_structure": "a calculated one from the Alexandria database"}, "ground_state": {"method": "r²SCAN+rVV10", "program": "our DFT code", "energy_above_hull_meV_per_atom": 0, "magnetic_order": "none"}, "notes_on_the_results": {"notes": ["The remaining notes are on the crystal's structure and ground state.", "Spin–orbit coupling takes the ground state's density of states at the Fermi level from 0.14 to 0.17 per eV per atom."]}, "run_times": {"this_property": ["Our DFT code, r²SCAN+rVV10 single point with Bader charges (6 atoms, 540 k-points): 10 s on 16 vCPUs (AMD EPYC)."]}}